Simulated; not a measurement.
{"formula": "WMo2Te6", "space_group": "P-6m2", "property": "band gap under pressure", "method": {"name": "r²SCAN+rVV10, from cells of slightly less and more volume with the shape and atoms relaxed, at 0 K", "program": "dft", "known_error": "In our tests of r²SCAN on nine mostly stiff crystals without moments, the gap's dE/d ln V was on average 1.0 eV from the measured one and its dE/dP 7 meV per GPa, though a soft crystal's error per GPa can be many times that."}, "notes": ["Its molecules, chains or layers are only weakly bound to one another, so the modulus, and any slope per GPa, is rough.", "The slopes leave out spin–orbit coupling, which can change them.", "The remaining notes are on the crystal's structure and ground state.", "Without spin–orbit coupling, a narrow gap in r²SCAN+rVV10 of a compound of Sb, Te, Hg or Tl can be too wide as well as too narrow.", "With spin–orbit coupling a gap in r²SCAN+rVV10 is usually too narrow, so it needn't be nearer the real one than the gap without."], "caution": "Some of these results are doubtful; see the notes after them.", "structure": {"cell": {"a": 3.539, "c": 22.032}, "sites": [["W", "1a", 0, 0, 0], ["Mo", "2h", "1/3", "2/3", 0.3223], ["Te", "2g", 0, 0, 0.2408], ["Te", "2g", 0, 0, 0.4037], ["Te", "2h", "1/3", "2/3", 0.0817]], "relaxed_in": "r²SCAN+rVV10", "starting_structure": "a calculated one from the Alexandria database"}, "values": {"gap_slope_with_pressure_meV_per_GPa": null, "gap_slope_with_log_volume_eV": null, "least_direct_gap_slope_with_log_volume_eV": -1.09, "hydrostatic_bulk_modulus_GPa": 29.6}, "ground_state": {"method": "r²SCAN+rVV10", "program": "dft", "energy_above_hull_meV_per_atom": 22, "band_gap_eV": 0.95, "band_gap_with_spin_orbit_eV": 0.69, "magnetic_order": "none"}, "notes_on_the_results": {"notes": ["With 2% less and more volume (steps of 0.02 in ln V), and the shape and atoms relaxed, the pressure changes by +0.66 and −0.52 GPa, which is a bulk modulus of 29.6 GPa. Each 1% of volume changes a by 0.15% and c by 0.70%.", "The r²SCAN+rVV10 gap changes by −59 meV when squeezed and by +29 meV when stretched. Those make no single slope, as the bottom of the conduction bands moves to another k-point when stretched. The squeezed side alone gives a dE/d ln V of 2.97 eV and the stretched side 1.46, and neither counts as a result.", "The least direct gap changes by +21 meV when squeezed and by −22 meV when stretched, so its dE/d ln V is −1.09 eV and its dE/dP is 36.8 meV per GPa.", "Its elastic constants didn't settle whether the structure is mechanically stable, and these results are for it with its symmetry kept."]}, "run_times": {"this_property": ["r²SCAN+rVV10 relaxation in a fixed cell, 7 runs (9 atoms, 242 k-points): from 8 s (1 step) to 18 s (5 steps) on 16 vCPUs (AMD EPYC), summing to 88 s.", "r²SCAN+rVV10 single point with band energies, 3 runs (9 atoms, bands at 27 k-points): from 17 s (49 k-points) to 22 s (162 k-points) on 4 vCPUs (AMD EPYC), summing to 58 s.", "Together these used 27 vCPU-minutes."]}}